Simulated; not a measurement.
{"formula": "TiBrCl3", "space_group": "Pmn2_1", "property": "relaxed structure and formation energy", "method": {"name": "r²SCAN+rVV10", "program": "dft", "known_error": "On crystals of molecules or chains in our tests, it missed measured formation enthalpies by 0.07 eV per atom and volumes by 3% on average. Its competing phases and elements may have used any of our builds. Put on one zero, their energies agreed within 0.13 meV per atom in nine of ten, but about one magnetic run in fifty ended in another state."}, "notes": ["The hull is built from a list of measured and predicted phases of these elements, in the same method. Most of those were relaxed by a learned potential and then loosely by DFT, which in a few left the potential's cell as it was.", "In our tests the cohesive energies of 22 transition metals missed by 0.4 eV per atom on average, and a compound carries its elements' errors in proportion.", "The cohesive energy is relative to free atoms, and not to free molecules.", "A label such as Cl1 counts that element's sites, in the structure's order.", "The formation energy is relative to ω-Ti (lower in r²SCAN+rVV10 than its usual form), solid Br₂ and Cl₂ molecules.", "Our list of phases has no other structure of this formula, so none was compared.", "In a crystal of molecules, the gap in r²SCAN+rVV10 was typically 35 to 45% narrower than by G₀W₀ in our tests."], "structure": {"cell": {"a": 7.539, "b": 6.55, "c": 6.135}, "sites": [["Ti", "2a", 0, 0.1795, 0], ["Br", "2a", 0, 0.8445, 0.1208], ["Cl", "2a", 0, 0.1833, 0.6455], ["Cl", "4b", 0.2367, 0.3328, 0.1196]], "relaxed_in": "r²SCAN+rVV10", "before_relaxation": {"source": "a calculated one from the Alexandria database", "space_group": "Pmn2_1", "cell": {"a": 8.492, "b": 7.143, "c": 6.831}, "sites": [["Ti", "2a", 0, 0.1788, 0], ["Br", "2a", 0, 0.864, 0.0916], ["Cl", "2a", 0, 0.201, 0.681], ["Cl", "4b", 0.2104, 0.315, 0.117]]}}, "values": {"formation_energy_eV_per_atom": -1.744, "energy_above_hull_meV_per_atom": 13, "cohesive_energy_eV_per_atom": 3.81, "band_gap_eV": 3.13, "gap_is_direct": false, "least_direct_gap_eV": 3.2, "density_g_per_cm3": 2.57, "volume_Å3_per_atom": 30.29, "magnetic_order": "none", "dimensions_of_bonding": 0, "is_polar": true, "nearest_neighbours_Å": {"Ti–Cl": 2.18, "Ti–Br": 2.32}, "neighbours": {"Ti": "3 Cl at 2.18 Å and 1 Br at 2.32 Å [TiCl₃Br tetrahedron]", "Br": "1 Ti at 2.32 Å", "Cl1": "1 Ti at 2.18 Å", "Cl2": "1 Ti at 2.18 Å"}, "lowest_mixture_of_other_formulas": [{"formula": "TiCl4", "space_group": "C2/c", "share_of_atoms": 0.75, "formation_energy_eV_per_atom": -1.897, "structure_is_by_analogy": true}, {"formula": "TiBr4", "space_group": "C2/c", "share_of_atoms": 0.25, "formation_energy_eV_per_atom": -1.336, "structure_is_by_analogy": true}], "energy_above_that_mixture_meV_per_atom": 13}, "notes_on_the_results": {"notes": ["DFT reaches this structure both by itself and after a learned potential has taken the relaxation's first steps. No distortion of lower symmetry was looked for, except any that an order of spins or orbitals brings, so the crystal may be unstable against one.", "The strongest bonds, judged by their lengths, form separate TiBrCl₃ groups, and the shortest contact between those is Cl–Cl at 3.74 Å.", "The TiCl₄ in the mixture lies 12 meV per atom below a measured form, which is in space group P2_1/c (COD 2201249).", "The TiBr₄ in the mixture lies 3 meV per atom below a measured form, which is in space group Pa-3 (COD 1535632).", "No moments survive from a start with parallel spins.", "The band gap is indirect, from the zone-boundary point k = (0, 0.5, 0) to the zone-boundary point k = (0.5, 0.5, 0.5). The least direct gap lies at the zone-boundary point k = (0, 0.5, 0). Here k is in the reciprocal axes of the conventional cell."]}, "run_times": {"relaxation_and_ground_state": ["The learned potential PET-MAD, first guess at the structure, which DFT may not use (10 atoms): 6 s on 4 vCPUs (AMD EPYC).", "r²SCAN+rVV10 single point, 2 runs (10 atoms, spin-polarised): 20 s (24 k-points) and 23 s (36 k-points) on 4 vCPUs (Intel Xeon).", "r²SCAN+rVV10 relaxation, 3 runs (10 atoms): from 10 s (24 k-points, 2 steps) to 28 s (36 k-points, 7 steps) on 4 vCPUs (Intel Xeon), summing to 59 s.", "r²SCAN+rVV10 relaxation (10 atoms, 150 k-points, 2 steps): 11 s on 16 vCPUs (Intel Xeon).", "r²SCAN+rVV10 single point with band energies (10 atoms, 36 k-points, bands at 74 k-points): 16 s on 16 vCPUs (Intel Xeon).", "r²SCAN+rVV10 single point with band energies (10 atoms, 36 k-points, bands at 33 k-points): 26 s on 4 vCPUs (Intel Xeon).", "Together these used 16 vCPU-minutes."]}}